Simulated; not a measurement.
{"series": "Responses to fields and strains: Hf0.5Zr0.5O2 with n uncompensated anion vacancies, in a cell of 32 formula units, stress-free", "what_changes": "the number n", "about": "These values are gathered from the members' own records, and the series may have further members that aren't given here. A pair of members is compared in the methods that have both. The methods disagree on it if two put it in opposite orders, each by more than any stated margin, and it's otherwise too close to tell if one is within that margin. Signs are counted likewise. A percentage is null where the mean size is within the margin. Agreement between methods doesn't show that they're right.", "quantities": [{"quantity": "the polar phase's mean static permittivity", "methods_and_checks": ["DFT, for one domain at 0 K, from structures that the learned potential PET-MAD proposed. Each functional has its own relaxations. Against measurements, the static permittivity of stress-free cells in r²SCAN+rVV10 had errors of −31 to +145% (8 values) in HfO2 and its alloys and −11 to +27% (6 values) in ZrO2 and its alloys."], "members": [{"member": "n = 0 (Hf16Zr16O64)", "r²SCAN+rVV10": 22.9, "r²SCAN": 23.6, "PBEsol": 24.2, "LDA": 22.7, "HSE06": 22.7}, {"member": "n = 1 (Hf16Zr16O63)", "r²SCAN+rVV10": 22.9, "r²SCAN": 23.6, "PBEsol": 24.2, "LDA": 22.8, "HSE06": 22.6}, {"member": "n = 2 (Hf16Zr16O62)", "r²SCAN+rVV10": 22.9, "r²SCAN": 23.5, "PBEsol": 24.2, "LDA": 22.8, "HSE06": 22.6}, {"member": "n = 3 (Hf16Zr16O61)", "r²SCAN+rVV10": 22.9, "r²SCAN": 23.6, "PBEsol": 24.2, "LDA": 22.9, "HSE06": 22.6}, {"member": "n = 4 (Hf16Zr16O60)", "r²SCAN+rVV10": 22.9, "r²SCAN": 23.5, "PBEsol": 24.1, "LDA": 22.9, "HSE06": 22.5}], "agreement": {"margin": 0.2, "all methods": {"on_each_member's_sign": {"agree": 5, "disagree": 0}, "on_each_pair's_order": {"agree": 0, "disagree": 0, "too_close_to_tell": 10}}, "r²SCAN against r²SCAN+rVV10": {"on_each_member's_sign": {"agree": 5, "disagree": 0}, "on_each_pair's_order": {"agree": 0, "disagree": 0, "too_close_to_tell": 10}, "mean_difference": 0.66, "mean_absolute_difference_as_percent_of_the_mean_size": 2.9, "mean_absolute_difference_in_changes_between_members_as_percent_of_their_mean_size": null}, "PBEsol against r²SCAN+rVV10": {"on_each_member's_sign": {"agree": 5, "disagree": 0}, "on_each_pair's_order": {"agree": 0, "disagree": 0, "too_close_to_tell": 10}, "mean_difference": 1.28, "mean_absolute_difference_as_percent_of_the_mean_size": 5.6, "mean_absolute_difference_in_changes_between_members_as_percent_of_their_mean_size": null}, "LDA against r²SCAN+rVV10": {"on_each_member's_sign": {"agree": 5, "disagree": 0}, "on_each_pair's_order": {"agree": 0, "disagree": 0, "too_close_to_tell": 10}, "mean_difference": -0.08, "mean_absolute_difference_as_percent_of_the_mean_size": 0.3, "mean_absolute_difference_in_changes_between_members_as_percent_of_their_mean_size": null}, "HSE06 against r²SCAN+rVV10": {"on_each_member's_sign": {"agree": 5, "disagree": 0}, "on_each_pair's_order": {"agree": 0, "disagree": 0, "too_close_to_tell": 10}, "mean_difference": -0.3, "mean_absolute_difference_as_percent_of_the_mean_size": 1.3, "mean_absolute_difference_in_changes_between_members_as_percent_of_their_mean_size": null}}}, {"quantity": "the polar phase's e33, in C/m²", "methods_and_checks": ["DFT, for one domain at 0 K, from structures that the learned potential PET-MAD proposed. Each functional has its own relaxations. Signs are for an axis along the polarisation, as counted from the fluorite structure. This quantity wasn't checked against measurements in HfO2 or ZrO2."], "members": [{"member": "n = 0 (Hf16Zr16O64)", "r²SCAN+rVV10": -1.52, "r²SCAN": -1.37, "PBEsol": -1.44, "LDA": -1.61, "HSE06": -1.35}, {"member": "n = 1 (Hf16Zr16O63)", "r²SCAN+rVV10": -1.69, "r²SCAN": -1.53, "PBEsol": -1.61, "LDA": -1.8, "HSE06": -1.48}, {"member": "n = 2 (Hf16Zr16O62)", "r²SCAN+rVV10": -1.84, "r²SCAN": -1.66, "PBEsol": -1.75, "LDA": -1.97, "HSE06": -1.6}, {"member": "n = 3 (Hf16Zr16O61)", "r²SCAN+rVV10": -2.02, "r²SCAN": -1.82, "PBEsol": -1.93, "LDA": -2.17, "HSE06": -1.74}, {"member": "n = 4 (Hf16Zr16O60)", "r²SCAN+rVV10": -2.21, "r²SCAN": -1.98, "PBEsol": -2.11, "LDA": -2.4, "HSE06": -1.88}], "agreement": {"margin": 0.015, "all methods": {"on_each_member's_sign": {"agree": 5, "disagree": 0}, "on_each_pair's_order": {"agree": 10, "disagree": 0}}, "r²SCAN against r²SCAN+rVV10": {"on_each_member's_sign": {"agree": 5, "disagree": 0}, "on_each_pair's_order": {"agree": 10, "disagree": 0}, "mean_difference": 0.184, "mean_absolute_difference_as_percent_of_the_mean_size": 9.9, "mean_absolute_difference_in_changes_between_members_as_percent_of_their_mean_size": 11.7}, "PBEsol against r²SCAN+rVV10": {"on_each_member's_sign": {"agree": 5, "disagree": 0}, "on_each_pair's_order": {"agree": 10, "disagree": 0}, "mean_difference": 0.088, "mean_absolute_difference_as_percent_of_the_mean_size": 4.7, "mean_absolute_difference_in_changes_between_members_as_percent_of_their_mean_size": 2.9}, "LDA against r²SCAN+rVV10": {"on_each_member's_sign": {"agree": 5, "disagree": 0}, "on_each_pair's_order": {"agree": 10, "disagree": 0}, "mean_difference": -0.134, "mean_absolute_difference_as_percent_of_the_mean_size": 7.2, "mean_absolute_difference_in_changes_between_members_as_percent_of_their_mean_size": 14.0}, "HSE06 against r²SCAN+rVV10": {"on_each_member's_sign": {"agree": 5, "disagree": 0}, "on_each_pair's_order": {"agree": 10, "disagree": 0}, "mean_difference": 0.246, "mean_absolute_difference_as_percent_of_the_mean_size": 13.3, "mean_absolute_difference_in_changes_between_members_as_percent_of_their_mean_size": 22.8}}}, {"quantity": "the polar phase's d33 with its plane clamped, in pm/V", "methods_and_checks": ["DFT, for one domain at 0 K, from structures that the learned potential PET-MAD proposed. Each functional has its own relaxations. Signs are for an axis along the polarisation, as counted from the fluorite structure. This quantity wasn't checked against measurements in HfO2 or ZrO2."], "members": [{"member": "n = 0 (Hf16Zr16O64)", "r²SCAN+rVV10": -3.88, "r²SCAN": -3.48, "PBEsol": -3.82, "LDA": -4.16, "HSE06": -3.32}, {"member": "n = 1 (Hf16Zr16O63)", "r²SCAN+rVV10": -4.55, "r²SCAN": -4.04, "PBEsol": -4.49, "LDA": -4.93, "HSE06": -3.8}, {"member": "n = 2 (Hf16Zr16O62)", "r²SCAN+rVV10": -5.22, "r²SCAN": -4.62, "PBEsol": -5.17, "LDA": -5.74, "HSE06": -4.29}, {"member": "n = 3 (Hf16Zr16O61)", "r²SCAN+rVV10": -6.09, "r²SCAN": -5.33, "PBEsol": -6.06, "LDA": -6.82, "HSE06": -4.86}, {"member": "n = 4 (Hf16Zr16O60)", "r²SCAN+rVV10": -7.18, "r²SCAN": -6.18, "PBEsol": -7.18, "LDA": -8.27, "HSE06": -5.55}], "agreement": {"margin": 0.05, "all methods": {"on_each_member's_sign": {"agree": 5, "disagree": 0}, "on_each_pair's_order": {"agree": 10, "disagree": 0}}, "r²SCAN against r²SCAN+rVV10": {"on_each_member's_sign": {"agree": 5, "disagree": 0}, "on_each_pair's_order": {"agree": 10, "disagree": 0}, "mean_difference": 0.654, "mean_absolute_difference_as_percent_of_the_mean_size": 12.1, "mean_absolute_difference_in_changes_between_members_as_percent_of_their_mean_size": 17.8}, "PBEsol against r²SCAN+rVV10": {"on_each_member's_sign": {"agree": 5, "disagree": 0}, "on_each_pair's_order": {"agree": 10, "disagree": 0}, "mean_difference": 0.04, "mean_absolute_difference_as_percent_of_the_mean_size": 0.7, "mean_absolute_difference_in_changes_between_members_as_percent_of_their_mean_size": 1.8}, "LDA against r²SCAN+rVV10": {"on_each_member's_sign": {"agree": 5, "disagree": 0}, "on_each_pair's_order": {"agree": 10, "disagree": 0}, "mean_difference": -0.6, "mean_absolute_difference_as_percent_of_the_mean_size": 11.1, "mean_absolute_difference_in_changes_between_members_as_percent_of_their_mean_size": 24.2}, "HSE06 against r²SCAN+rVV10": {"on_each_member's_sign": {"agree": 5, "disagree": 0}, "on_each_pair's_order": {"agree": 10, "disagree": 0}, "mean_difference": 1.02, "mean_absolute_difference_as_percent_of_the_mean_size": 18.9, "mean_absolute_difference_in_changes_between_members_as_percent_of_their_mean_size": 32.2}}}, {"quantity": "the tetragonal phase's mean static permittivity", "methods_and_checks": ["DFT, for one domain at 0 K, from structures that the learned potential PET-MAD proposed. Each functional has its own relaxations. Against measurements, the static permittivity of stress-free cells in r²SCAN+rVV10 had errors of −31 to +145% (8 values) in HfO2 and its alloys and −11 to +27% (6 values) in ZrO2 and its alloys."], "members": [{"member": "n = 0 (Hf16Zr16O64)", "r²SCAN+rVV10": 60.2, "r²SCAN": 77.3, "PBEsol": 63.4, "LDA": 46.2, "HSE06": 62.9}, {"member": "n = 1 (Hf16Zr16O63)", "r²SCAN+rVV10": 60.9, "r²SCAN": 78.0, "PBEsol": 65.3, "LDA": 47.8, "HSE06": 62.9}, {"member": "n = 2 (Hf16Zr16O62)", "r²SCAN+rVV10": 59.6, "r²SCAN": 75.5, "PBEsol": 64.5, "LDA": 47.7, "HSE06": 61.3}, {"member": "n = 3 (Hf16Zr16O61)", "r²SCAN+rVV10": 57.4, "r²SCAN": 73.3, "PBEsol": 62.3, "LDA": 46.8, "HSE06": 58.7}, {"member": "n = 4 (Hf16Zr16O60)", "r²SCAN+rVV10": 61.2, "r²SCAN": 72.6, "PBEsol": 68.2, "LDA": 49.5, "HSE06": 62.1}], "agreement": {"margin": 0.5, "all methods": {"on_each_member's_sign": {"agree": 5, "disagree": 0}, "on_each_pair's_order": {"agree": 2, "disagree": 6, "too_close_to_tell": 2}}, "r²SCAN against r²SCAN+rVV10": {"on_each_member's_sign": {"agree": 5, "disagree": 0}, "on_each_pair's_order": {"agree": 6, "disagree": 3, "too_close_to_tell": 1}, "mean_difference": 15.5, "mean_absolute_difference_as_percent_of_the_mean_size": 25.9, "mean_absolute_difference_in_changes_between_members_as_percent_of_their_mean_size": 141.6}, "PBEsol against r²SCAN+rVV10": {"on_each_member's_sign": {"agree": 5, "disagree": 0}, "on_each_pair's_order": {"agree": 8, "disagree": 1, "too_close_to_tell": 1}, "mean_difference": 4.88, "mean_absolute_difference_as_percent_of_the_mean_size": 8.2, "mean_absolute_difference_in_changes_between_members_as_percent_of_their_mean_size": 91.0}, "LDA against r²SCAN+rVV10": {"on_each_member's_sign": {"agree": 5, "disagree": 0}, "on_each_pair's_order": {"agree": 6, "disagree": 2, "too_close_to_tell": 2}, "mean_difference": -12.3, "mean_absolute_difference_as_percent_of_the_mean_size": 20.5, "mean_absolute_difference_in_changes_between_members_as_percent_of_their_mean_size": 92.1}, "HSE06 against r²SCAN+rVV10": {"on_each_member's_sign": {"agree": 5, "disagree": 0}, "on_each_pair's_order": {"agree": 7, "disagree": 1, "too_close_to_tell": 2}, "mean_difference": 1.72, "mean_absolute_difference_as_percent_of_the_mean_size": 2.9, "mean_absolute_difference_in_changes_between_members_as_percent_of_their_mean_size": 48.3}}}, {"quantity": "the monoclinic phase's mean static permittivity", "methods_and_checks": ["DFT, for one domain at 0 K, from structures that the learned potential PET-MAD proposed. Each functional has its own relaxations. Against measurements, the static permittivity of stress-free cells in r²SCAN+rVV10 had errors of −31 to +145% (8 values) in HfO2 and its alloys and −11 to +27% (6 values) in ZrO2 and its alloys."], "members": [{"member": "n = 0 (Hf16Zr16O64)", "r²SCAN+rVV10": 18.5, "r²SCAN": 18.8, "PBEsol": 19.4, "LDA": 18.5, "HSE06": 18.1}, {"member": "n = 1 (Hf16Zr16O63)", "r²SCAN+rVV10": 18.5, "r²SCAN": 18.8, "PBEsol": 19.4, "LDA": 18.5, "HSE06": 18.0}, {"member": "n = 2 (Hf16Zr16O62)", "r²SCAN+rVV10": 18.8, "r²SCAN": 19.1, "PBEsol": 19.8, "LDA": 18.9, "HSE06": 18.3}, {"member": "n = 3 (Hf16Zr16O61)", "r²SCAN+rVV10": 19.0, "r²SCAN": 19.3, "PBEsol": 20.1, "LDA": 19.3, "HSE06": 18.4}, {"member": "n = 4 (Hf16Zr16O60)", "r²SCAN+rVV10": 19.4, "r²SCAN": 19.7, "PBEsol": 20.6, "LDA": 19.8, "HSE06": 18.7}], "agreement": {"margin": 0.2, "all methods": {"on_each_member's_sign": {"agree": 5, "disagree": 0}, "on_each_pair's_order": {"agree": 7, "disagree": 0, "too_close_to_tell": 3}}, "r²SCAN against r²SCAN+rVV10": {"on_each_member's_sign": {"agree": 5, "disagree": 0}, "on_each_pair's_order": {"agree": 8, "disagree": 0, "too_close_to_tell": 2}, "mean_difference": 0.3, "mean_absolute_difference_as_percent_of_the_mean_size": 1.6, "mean_absolute_difference_in_changes_between_members_as_percent_of_their_mean_size": 0.0}, "PBEsol against r²SCAN+rVV10": {"on_each_member's_sign": {"agree": 5, "disagree": 0}, "on_each_pair's_order": {"agree": 8, "disagree": 0, "too_close_to_tell": 2}, "mean_difference": 1.02, "mean_absolute_difference_as_percent_of_the_mean_size": 5.4, "mean_absolute_difference_in_changes_between_members_as_percent_of_their_mean_size": 34.8}, "LDA against r²SCAN+rVV10": {"on_each_member's_sign": {"agree": 5, "disagree": 0}, "on_each_pair's_order": {"agree": 8, "disagree": 0, "too_close_to_tell": 2}, "mean_difference": 0.16, "mean_absolute_difference_as_percent_of_the_mean_size": 0.8, "mean_absolute_difference_in_changes_between_members_as_percent_of_their_mean_size": 47.8}, "HSE06 against r²SCAN+rVV10": {"on_each_member's_sign": {"agree": 5, "disagree": 0}, "on_each_pair's_order": {"agree": 7, "disagree": 0, "too_close_to_tell": 3}, "mean_difference": -0.54, "mean_absolute_difference_as_percent_of_the_mean_size": 2.9, "mean_absolute_difference_in_changes_between_members_as_percent_of_their_mean_size": 30.4}}}]}